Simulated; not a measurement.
{"formula": "Ca3Pd4Al4", "space_group": "Immm", "property": "plasma frequency and Fermi velocity", "method": {"name": "r²SCAN", "program": "The DFT code and BoltzTraP2 26.3.1", "known_error": "In our tests on 28 metals, its plasma frequencies missed the measured ones by 13% in the median and were mostly too high, most of all in the magnets Fe and FeSn, at 1.7 and 2.6 times the measured."}, "notes": ["BoltzTraP2 interpolated the bands from 3112 irreducible k-points. The sums over the Fermi surface are at 300 K, without spin–orbit coupling. The plasma frequency is Drude's, unscreened. All electrons are taken to have one mean free path λ, which isn't calculated. Correlations that make electrons heavier are left out."], "values": {"plasma_frequency_eV": 4.13, "rms_fermi_velocity_1e5_m_per_s": 5.51, "resistivity_times_mean_free_path_1e-16_ohm_m2": 17.6, "lowest_plasma_frequency_eV": 3.63, "highest_plasma_frequency_eV": 4.67, "resistivity_times_mean_free_path_along_best_axis_1e-16_ohm_m2": 13.7, "resistivity_times_mean_free_path_along_worst_axis_1e-16_ohm_m2": 24.8}, "structure": {"cell": {"a": 4.255, "b": 7.204, "c": 13.915}, "sites": [["Ca", "2a", 0, 0, 0], ["Ca", "4j", 0.5, 0, 0.3813], ["Pd", "4h", 0, 0.1986, 0.5], ["Pd", "4i", 0, 0, 0.217], ["Al", "8l", 0, 0.3066, 0.3214]], "relaxed_in": "r²SCAN", "starting_structure": "a calculated one from the Alexandria database"}, "ground_state": {"method": "r²SCAN", "program": "dft", "energy_above_hull_meV_per_atom": 46, "magnetic_order": "none"}, "notes_on_the_results": {"notes": ["The plasma frequency is 4.67 eV along a, 4.02 along c and 3.63 along b, with a root mean square of 4.13. On their own k-mesh, these sums have 0.42 states per eV and atom at the Fermi level.", "The resistivity times λ is 13.7 × 10⁻¹⁶ Ω m² along a, 17.6 along c and 24.8 along b, with a harmonic mean of 17.6."]}, "run_times": {"this_property": ["r²SCAN single point with band energies, 11 runs (11 atoms, 243 k-points): from 10 s (bands at 171 k-points) to 44 s (bands at 1,037 k-points) on 16 vCPUs, summing to 4.0 min.", "BoltzTraP2, band interpolation and Boltzmann transport, 5 runs (11 atoms): from 6 s (5 bands, 77 irreducible k-points) to 68 s (6 bands, 3,112 irreducible k-points) on 4 vCPUs (AMD EPYC), summing to 1.9 min.", "Together these used 72 vCPU-minutes."]}}